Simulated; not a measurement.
{"formula": "Mg4ZnO5", "space_group": "C2/m", "property": "point defect", "of": {"defect": "interstitial H"}, "method": {"name": "HSE06 supercell at one k-point, with the atoms held where r²SCAN left them after a search in PBEsol, and corrected for its size", "program": "VASP 6.6.1, with our DFT code for the band gap and the permittivities, and pydefect 0.10.1 for the correction", "known_error": "Hydrogen's levels were 0.09 eV from measured ones on average in eight semiconductors, though in wide gaps it came out deep where a shallow state is also seen."}, "notes": ["Charges from +1 to −1 were calculated, in a supercell of 100 atoms whose images lie 9.9 Å apart. There, at one mean-value k-point, away from Γ, VASP relaxed eleven defect structures with PBEsol, and then, with r²SCAN, the best at each charge that the defect held. A relaxation stops, often at its first step in the second functional, once it is predicted to gain under 4 meV more in the first or 8 meV in the second, and that gain is counted. One that runs out of steps may have up to 50 meV left. The size correction (after Kumagai and Oba) uses a static permittivity of 11.5 to 12.3 by axis.", "Only its likeliest places were calculated, so a lower one may have been missed. Only the nearest neighbours are listed, so longer bonds may be left out.", "The remaining notes are on the crystal's structure and ground state.", "The gap in r²SCAN is typically 20 to 30% too narrow, by our tests."], "caution": "Some of these results are doubtful; see the notes after them.", "values": {"host_band_gap_eV": 5.4, "stable_charges": [1, -1], "transition_levels": [{"charges": "+1/-1", "above_valence_band_eV": 4.33, "below_conduction_band_eV": 1.07}]}, "structure": {"cell": {"a": 9.89, "b": 2.984, "c": 7.304, "beta": 119.53}, "sites": [["Mg", "4i", 0.2017, 0, 0.7996], ["Mg", "4i", 0.4016, 0, 0.602], ["Zn", "2a", 0, 0, 0], ["O", "2c", 0, 0, 0.5], ["O", "4i", 0.2013, 0, 0.303], ["O", "4i", 0.3974, 0, 0.1022]], "relaxed_in": "r²SCAN", "starting_structure": "a calculated one from the Alexandria database"}, "ground_state": {"method": "r²SCAN", "program": "our DFT code", "energy_above_hull_meV_per_atom": 18, "magnetic_order": "none"}, "notes_on_the_results": {"notes": ["VASP then ran HSE06 on three of the defect's structures and on the perfect cell, with the atoms held. Those are the states that were stable in r²SCAN or might become so, and the hybrid hasn't tested any other charge. The valence-band top is the perfect cell's highest level, moved by r²SCAN's step from its k-point to the true top, and the gap of 5.4 eV is HSE06's by our DFT code.", "As the Fermi level rises through the gap, the defect's charge goes from +1 to −1. (+1/−1) lies 4.33 eV above the valence-band top and 1.07 eV below the conduction-band bottom. It takes more than one electron at once (negative U), and there the charge 0 lies 0.59 eV higher.", "Counting from the valence-band top, the study from r²SCAN's energies, in the same gap, has (+1/−1) at 4.32 eV.", "At a charge of +1, it has 1 O at 0.95 Å. At a charge of −1, it has 2 Zn at 1.65 Å and 2 Mg at 1.94 Å.", "Not every starting structure settled in the search for a distortion that traps an electron at a charge of +1, so a lower state at a charge of 0 may have been missed.", "HSE06 often makes so wide a gap too narrow, by a few tenths of an eV or, in the widest, by over 2 eV, so levels may lie further from one edge or both than is given, and one just inside the true gap may be missed."]}, "run_times": {"this_property": ["Our DFT code, r²SCAN single point (10 atoms, 108 k-points): 5 s on 4 vCPUs (Intel Xeon 6975P-C).", "Our DFT code, HSE06 single point with band energies (10 atoms, 81 k-points, bands at 4 k-points): 25 s on 16 vCPUs (AMD EPYC).", "Our DFT code, r²SCAN single point with band energies (10 atoms, 225 k-points, bands at 4 k-points): 6 s on 4 vCPUs (AMD EPYC 9R45).", "Our DFT code, r²SCAN DFPT Γ-point phonons, permittivity and Born charges with their ground state (10 atoms, 108 k-points, further k-points of its own for the field's response): 68 s on 4 vCPUs (Intel Xeon Platinum 8488C).", "pydefect, finite-size charge corrections, 19 runs: 2 to 6 s each on 4 vCPUs (AMD EPYC), summing to 55 s.", "Its runs, timed or not, include those on the perfect crystal, and the semilocal search for the defect's structures."]}}